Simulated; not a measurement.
{"formula": "AlTaO4", "space_group": "Pbcn", "property": "point defect", "of": {"defect": "Ta on Al's site"}, "method": {"name": "r²SCAN supercell at one k-point, searched from several starting structures in PBEsol, relaxed in VASP, given its energies by single points in our DFT code, corrected for its size, and set against HSE06's band edges", "program": "VASP 6.6.1 for the supercells' structures, with our DFT code for their energies, our DFT code for the band edges and the permittivity, and pydefect 0.10.1 for the correction", "known_error": "This sort of defect wasn't checked systematically, but donors' levels deeper than 0.1 eV were 0.4 eV from measured ones on average, and anion vacancies' 0.6 eV; formation energies were 0.5 eV off for Schottky and Frenkel pairs, nearly all in halides, and a like calculation of neutral oxygen vacancies was 0.8 eV off. All those tests but the oxygen vacancies' had VASP's energies for the supercells, and not our DFT code's. The cells weren't relaxed again in our DFT code, which would usually change the energies only slightly. A capture's relaxation and emission peak are more sensitive to that."}, "notes": ["Charges from +2 to −2 were calculated, in a supercell of 96 atoms whose images lie 9.5 Å apart. There, at one mean-value k-point, away from Γ, VASP relaxed 17 defect structures with PBEsol, and then, with r²SCAN, the best at each charge that the defect held. A relaxation stops, often at its first step in the second functional, once it is predicted to gain under 4 meV more in the first or 8 meV in the second, and that gain is counted. One that runs out of steps may have up to 50 meV left. The size correction (after Kumagai and Oba) uses a static permittivity of 17 to 46 by axis.", "Where Ta has a partly filled d or f shell, its levels are less sure, since r²SCAN misplaces such a shell.", "The remaining notes are on the crystal's structure and ground state.", "In a wide-gap oxide of Ti, V, Nb, Ta, Mo or W, the gap in r²SCAN is typically 0 to 15% below the measured edge of absorption, by our tests."], "caution": "Some of these results are doubtful; see the notes after them.", "values": {"host_band_gap_eV": 4.96, "stable_charges": [2, 1, 0, -2], "further_charges_may_be_stable": true, "transition_levels": [{"charges": "+2/+1", "above_valence_band_eV": 4.01, "below_conduction_band_eV": 0.94, "kind": "electron localised at the defect"}, {"charges": "+1/0", "above_valence_band_eV": null, "below_conduction_band_eV": null}, {"charges": "0/-2", "above_valence_band_eV": 4.61, "below_conduction_band_eV": 0.35}], "formation_energy_with_fermi_level_at_valence_band_top_eV": {"+2": -7.07, "+1": -3.06, "0": 1.43, "-1": 6.05, "-2": 10.65}, "formation_energy_with_fermi_level_in_mid_gap_eV": -2.11, "growth_for_these_energies": {"favours_the_defect": "most", "chemical_potentials_from_elements_at_0_K_eV": {"Ta": -0.12, "Al": -2.02}, "in_equilibrium_with": ["solid Ta₂O₅ (structure by analogy)", "solid Al₂Ta₆O₁₁ from our own calculations"]}, "opposite_growth": {"chemical_potentials_from_elements_at_0_K_eV": {"Ta": -8.23, "Al": -6.62}, "in_equilibrium_with": ["O₂ gas at 1000 K and 1 bar", "solid Al₂O₃ from the Materials Project"], "adds_to_formation_energy_eV": 3.5}, "unpaired_electrons": {"+2": 0, "+1": 1, "0": 0, "-2": 0}, "capture_of_a_carrier": {"charge_before": 1, "captures": "hole", "zero_phonon_line_eV": 4.01, "relaxation_energy_eV": 1.09, "mean_phonon_energy_meV": 76, "huang_rhys_factor": 14.3, "classical_barrier_to_nonradiative_capture_eV": 1.96, "emission_peak_if_radiative_eV": 2.92, "emission_width_at_300_K_eV": 0.72}}, "structure": {"cell": {"a": 4.473, "b": 11.286, "c": 4.759}, "sites": [["Al", "4c", 0, 0.0651, 0.25], ["Ta", "4c", 0, 0.3319, 0.25], ["O", "8d", 0.2261, 0.1873, 0.081], ["O", "8d", 0.2329, 0.0573, 0.5771]], "relaxed_in": "r²SCAN", "starting_structure": "a measured one from the Crystallography Open Database"}, "ground_state": {"method": "r²SCAN", "program": "our DFT code", "energy_above_hull_meV_per_atom": 0, "magnetic_order": "none"}, "notes_on_the_results": {"notes": ["Aligned by the mean electrostatic potential, HSE06's valence-band top lies 0.79 eV below r²SCAN's, and its conduction-band bottom 0.28 eV above r²SCAN's, whose gap is 3.88 eV with the supercell's settings. These values leave out spin–orbit coupling, which narrows the ground state's gap by 0.02 eV. Unless it is said below, a deep level stays put while those edges move, so its depth changes by that edge's shift.", "The formation energies and levels are from single points in our DFT code with r²SCAN, at the same k-point, on the structures that VASP relaxed: the perfect cell's and the defect's at charges of +2, +1, 0, −1 and −2, and also as the trapped electron distorts it. The elements' energies are our DFT code's too, as the chemical potentials are. The structures, the spins, the orbitals that decide which states count and the relaxation that follows a capture are VASP's. So are r²SCAN's own gap and band edges above, and the energy by which the perfect crystal traps a carrier, which therefore compares only roughly with the energies here.", "At the level (+2/+1) the electron is localised on a pair of Ta that were 3.09 Å apart. Its energy is taken from the orbital that it fills, in the distorted cell with that orbital empty, since r²SCAN would spread it out, and moves with the conduction-band bottom from r²SCAN to HSE06. The level (+1/0) isn't settled, since if the localised electron comes out too deep, it comes out too near the conduction band. The crossing (+2/0) doesn't depend on that, and lies 4.25 eV above the valence-band top. The level (0/−2) takes more than one electron at once, but there the charge −1 lies 0.01 eV higher, so near that a negative U isn't shown.", "At a charge of +2, it has 6 O at 1.93 to 2.01 Å, where Al had 6 O at 1.88 to 1.92 Å. At a charge of 0, it has 6 O at 1.96 to 2.12 Å, where Al had 6 O at 1.88 to 1.92 Å. At a charge of −2, it has 6 O at 1.98 to 2.17 Å, where Al had 6 O at 1.88 to 1.92 Å, and lies 0.3 Å off the site. At a charge of +1 the defect has the localised electron. It is shared by two Ta, which close from 3.09 to 2.91 Å and hold 41% and 25% of its orbital.", "At a charge of +1 the defect can capture a hole from the valence-band top, which frees 4.01 eV. The atoms then move, by 2.1 amu^½ Å in mass-weighted distance, and give 1.09 eV to phonons, so the emission peaks at 2.92 eV. Of that relaxation, 0.37 eV is the correction for the cell's size, mostly for the ions' polarisation beyond it. The motion and its forces are only those within the cell. By the forces that set off that motion, the phonons' mean energy is 76 meV, and so the Huang–Rhys factor is 14. That makes the band 0.68 eV wide at half its height in the cold, and 0.72 eV at 300 K. The two states' parabolas cross 2.0 eV up, which is the classical barrier to capture without light. Any error in HSE06's gap passes into these energies. Stiff modes rule the phonons' mean energy, so the Huang–Rhys factor is a lower bound. The hole is taken from its band's edge, though by this method it first traps itself in this crystal, by 0.70 eV, which would lower the zero-phonon line by as much. In our tests in GaN, this method's emission peaks were 0.15 to 0.9 eV too low.", "By this method an electron also traps itself in the perfect crystal, by 0.25 eV, so no more than the rest of its depth binds it to the defect.", "These numbers aren't settled, and are only for information. Counted from the valence-band top, the runs put the level (+1/0) at 4.49 eV.", "O₂ is taken as no richer than at 1000 K and 1 bar, and all else is at 0 K. With the Fermi level less than 3.53 eV above the valence-band top its energy is below zero, so it would form until it had pushed the Fermi level back.", "By this method, the last electron at a charge of −2 is bound hardly more deeply, if at all, than one that traps itself in the perfect crystal, which gains 0.25 eV with its self-interaction avoided. So it may belong or pass to the host, and that charge may not be stable. The charge +1 is stable by only 0.24 eV, which is within this method's error, so it may not be stable at all. Only the nearest neighbours are listed, so longer bonds may be left out. In such a compound of Ta, HSE06's gap may be too wide as well as too narrow, and the levels' depths err with it. The edges' error also passes into the formation energies of charged states, and of those with a shallow or localised carrier."]}, "run_times": {"this_property": ["Our DFT code, r²SCAN single point, 8 runs: from 12 s (24 atoms, 40 k-points) to 65 s (96 atoms, 1 k-point, spin-polarised, charged cell) on 4 vCPUs (Intel Xeon), summing to 5.2 min.", "Our DFT code, HSE06 single point with band energies (24 atoms, 30 k-points, bands at 3 k-points): 61 s on 16 vCPUs (AMD EPYC).", "Our DFT code, r²SCAN single point with band energies, 2 runs (24 atoms, 108 k-points): 14 s (bands at 4 k-points) and 30 s (bands at 14 k-points) on 4 vCPUs.", "Our DFT code, r²SCAN DFPT Γ-point phonons, permittivity and Born charges with their ground state (24 atoms, 40 k-points, further k-points of its own for the field's response): 39 s on 16 vCPUs (AMD EPYC).", "pydefect, finite-size charge corrections, 22 runs: 2 to 6 s each on 4 vCPUs, summing to 61 s.", "Its runs, timed or not, include those on the perfect crystal, and any on an element, but not those behind its hull of competing phases."]}}